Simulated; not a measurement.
{"formula": "BeGeAs2", "space_group": "I-42d", "property": "point defect", "of": {"defect": "interstitial H"}, "method": {"name": "DD-RSH-CAM supercell at one k-point, with the atoms held where r²SCAN left them after a search in PBEsol, and corrected for its size", "program": "VASP 6.6.1, with our DFT code for the band gap and the permittivities, our DFT code for the step to the valence-band top, and pydefect 0.10.1 for the correction", "known_error": "Hydrogen's levels were 0.13 eV from measured ones on average in eight semiconductors. Any check of this hybrid's levels against measurement, here or in the notes, used r²SCAN's step from the supercell's highest filled level to the valence-band top. None was repeated with the hybrid's own step, which is used here. That step is calculated in our DFT code, and is taken to be the same in VASP."}, "notes": ["Charges from +1 to −1 were calculated, in a supercell of 48 atoms whose images lie 10.1 Å apart. There, at one mean-value k-point, away from Γ, VASP relaxed ten defect structures with PBEsol, and then, with r²SCAN, the best at each charge that the defect held. A relaxation stops, often at its first step in the second functional, once it is predicted to gain under 4 meV more in the first or 8 meV in the second, and that gain is counted. One that runs out of steps may have up to 50 meV left. The size correction (after Kumagai and Oba) uses a static permittivity of 12.1 to 12.3 by axis.", "Only its likeliest places were calculated, so a lower one may have been missed. Only the nearest neighbours are listed, so longer bonds may be left out."], "structure": {"cell": {"a": 5.4, "c": 10.849}, "sites": [["Be", "4a", 0, 0, 0], ["Ge", "4b", 0, 0, 0.5], ["As", "8d", 0.2217, 0.25, 0.125]], "relaxed_in": "r²SCAN", "starting_structure": "a calculated one from the Materials Project"}, "values": {"host_band_gap_eV": 1.29, "stable_charges": [1, -1], "transition_levels": [{"charges": "+1/-1", "above_valence_band_eV": 0.94, "below_conduction_band_eV": 0.35}]}, "ground_state": {"method": "r²SCAN", "program": "our DFT code", "energy_above_hull_meV_per_atom": 0, "magnetic_order": "none"}, "notes_on_the_results": {"notes": ["VASP then ran DD-RSH-CAM on three of the defect's structures and on the perfect cell, with the atoms held. Those are the states that were stable in r²SCAN or might become so, and the hybrid hasn't tested any other charge. The valence-band top is the perfect cell's highest level, moved by DD-RSH-CAM's own step from its k-point to the true top, and the gap of 1.3 eV is DD-RSH-CAM's by our DFT code. The step from the perfect cell's highest filled level to the valence-band top is 0.65 eV, by two DD-RSH-CAM runs in our DFT code on r²SCAN's structures: the perfect supercell at its one k-point, and the crystal's own cell on a k-mesh. Having only one k-point shifts that level, usually downwards through the exact exchange, and counting the step from it cancels that error. DD-RSH-CAM's share of exact exchange falls from 100% at short range to 9% at long range, which is the inverse of the crystal's electronic permittivity, and is half way between at 0.4 Å.", "As the Fermi level rises through the gap, the defect's charge goes from +1 to −1. (+1/−1) lies 0.94 eV above the valence-band top and 0.35 eV below the conduction-band bottom. It takes more than one electron at once (negative U), and there the charge 0 lies 0.32 eV higher by a hydrogen-like estimate.", "Counting from the valence-band top, the study from r²SCAN's energies, in HSE06's gap of 1.3 eV, has (+1/−1) at 0.87 eV. That puts (+1/−1) 0.43 eV below HSE06's conduction-band bottom.", "At a charge of +1, it has 1 As at 1.54 Å and 1 Be at 1.63 Å. At a charge of −1, it has 1 As at 1.59 Å.", "The remaining notes are on the crystal's structure and ground state.", "At its size, the gap in r²SCAN is typically 20 to 40% too narrow, by our tests, and can be under half the real one."]}, "run_times": {"this_property": ["Our DFT code, r²SCAN DFPT permittivity and Born charges with their ground state (8 atoms, 147 k-points, 8×8×8 k-mesh for the density and further k-points of its own for the field's response): 44 s on 16 vCPUs (AMD EPYC).", "Our DFT code, RPA@r²SCAN dielectric matrix at one q-point with its ground state (8 atoms, 4 k-points, 660 empty bands, 150 eV screening cutoff): 11 s on 16 vCPUs (AMD EPYC).", "Our DFT code, DD-RSH-CAM single point (8 atoms, 5×5×5 k-mesh): 36 s on 16 vCPUs (AMD EPYC).", "Our DFT code, DD-RSH-CAM's screened stand-in single point with band energies (8 atoms, 5×5×5 k-mesh, bands at 4 k-points): 72 s on 16 vCPUs (AMD EPYC).", "Our DFT code, r²SCAN single point (8 atoms, 75 k-points): 8 s on 4 vCPUs (AMD EPYC).", "Our DFT code, HSE06 single point with band energies (8 atoms, 5×5×5 k-mesh, bands at 4 k-points): 63 s on 16 vCPUs (AMD EPYC).", "Our DFT code, r²SCAN single point with band energies (8 atoms, 147 k-points, bands at 4 k-points): 8 s on 4 vCPUs (AMD EPYC).", "Our DFT code, r²SCAN DFPT Γ-point phonons, permittivity and Born charges with their ground state (8 atoms, 147 k-points, 8×8×8 k-mesh for the density and further k-points of its own for the field's response): 3.5 min on 4 vCPUs (Intel Xeon 6975P-C).", "pydefect, finite-size charge corrections, 12 runs: 2 s each on 4 vCPUs (Intel Xeon), summing to 24 s.", "Our DFT code, DD-RSH-CAM single point of the perfect supercell for the step to the valence-band top (48 atoms, 1 k-point): 29 s on 16 vCPUs (Intel Xeon).", "Our DFT code, DD-RSH-CAM single point with band edges for the step to the valence-band top (8 atoms, 125 k-points): 24 s on 16 vCPUs (Intel Xeon).", "Its runs, timed or not, include those on the perfect crystal, and the semilocal search for the defect's structures."]}}